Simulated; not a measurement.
{"material": "amorphous Si₅₄Al₂₈P₁₈ oxide", "family": "silicate glasses and oxynitrides", "design": {"base": "Si", "second": "P", "second_percent": 18, "third": "Al", "third_percent": 28, "fourth": null, "fourth_percent": 0, "nitrogen": 0}, "nominal_atomic_percent": {"Al": 9.49, "O": 66.1, "P": 6.1, "Si": 18.31}, "method": "The learned potential PET-MAD-S 1.6 cooled 6 melts of about 102 atoms (starting temperature 3900 to 4400 K) at 86 to 96 K/ps, with its pressure corrected to DFT's, to 45% of their starting temperature, and then to 300 K in a few ps. r²SCAN+rVV10 then relaxed each glass's atoms and volume at 0 K. Springs kept the hot anions from pairing. So fast a quench leaves more disorder than a real glass has, and the composition may really crystallise or unmix. VASP then calculated the cells in r²SCAN+rVV10 at one k-point, without spin. A cell counts as relaxed if no force is over 0.15 eV/Å. A learned potential proposes how the ions follow a strain or a field, and directions in which it slides are pinned. That can leave one cell's modulus a fifth too high. The moduli are Voigt's averages, an upper bound. Neighbours are counted within 1.32 times the cation's usual distance to its three nearest anions, and their means are over the cations. The mean bond length averages each kind of bond's median. The formation energy is from the elements' crystals and molecules, whose runs had their own cutoff and k-meshes, with no correction. The electrons' responses are plain r²SCAN's. The spectrum is of independent electrons on a finer mesh, with the empty bands raised by HSE06's shift. Tauc's line is fitted where α is 30,000 to 200,000 per cm, and no gap is given where it ends well below the cells' lowest transitions. The index is at 633 nm, from ε∞ in a finite field, with that spectrum's dispersion.", "check_against_measurements": {"summary": "Against measurements on dense films and bulk glasses of oxides and oxynitrides, this method's mean error, and its root-mean-square error in a change, were: density 1% low and 5% (45 cases); Young's modulus 18% low and 21% (29 cases); index 1% high and 3% (34 cases); dielectric constant κ 3% low and 37% (76 cases); Tauc gap 13% low and 23% (31 cases, and 1 with no value). Over amorphous materials of all sorts, they were 1% high and 2% for 50 bond lengths, and 1% high and 13% for 53 coordination numbers. No formation energy or thermal conductivity was compared.", "properties": {"density": {"bar": "met", "least_change_taken_as_resolved": "12%"}, "Young's modulus": {"bar": "missed, with an error in a change of 21% (23% among films), against a bar of 11% and 64% for predicting no change", "least_change_taken_as_resolved": "26%"}, "refractive index": {"bar": "missed, with an error in a change of 4.1% among films, against a bar of 3.5% and 19% for predicting no change", "least_change_taken_as_resolved": "7%"}, "dielectric constant κ": {"bar": "missed, with an error in a change of 37% (45% among films), against a bar of 15% and 90% for predicting no change", "least_change_taken_as_resolved": "57%"}, "Tauc gap": {"bar": "missed, with an error in a change of 23%, against a bar of 9% and 39% for predicting no change", "least_change_taken_as_resolved": "26%"}, "mean bond length": {"bar": "missed, with an error in a change of 2.7% among films, against a bar of 2% and 22% for predicting no change", "least_change_taken_as_resolved": "4%"}, "mean coordination number": {"bar": "missed, with an error in a change of 13% (15% among films), against a bar of 10% and 69% for predicting no change", "least_change_taken_as_resolved": "17%"}}}, "density_g_per_cm3": {"mean": 2.287, "standard_error": 0.033, "cells": 6}, "youngs_modulus_gpa": {"mean": 66.107, "standard_error": 2.811, "cells": 6}, "refractive_index": {"mean": 1.48, "standard_error": 0.011, "cells": 4}, "static_dielectric_constant": {"mean": 4.206, "standard_error": 0.109, "cells": 4}, "tauc_gap_ev": {"mean": 7.13, "standard_error": 0.023, "cells": 4}, "mean_coordination": {"mean": 4.029, "standard_error": 0.013, "cells": 6}, "mean_bond_length_angstrom": {"mean": 1.644, "standard_error": 0.002, "cells": 6}, "formation_energy_ev_per_atom": {"mean": -2.887, "standard_error": 0.005, "cells": 6}, "reuss_lower_bound_on_youngs_modulus_gpa": 59.601, "neighbours": {"Al": {"O": {"number": 4.102, "median_distance_angstrom": 1.758}}, "O": {"Al": {"number": 0.598, "median_distance_angstrom": 1.758}, "P": {"number": 0.365, "median_distance_angstrom": 1.53}, "Si": {"number": 1.106, "median_distance_angstrom": 1.62}}, "P": {"O": {"number": 4.0, "median_distance_angstrom": 1.53}}, "Si": {"O": {"number": 4.0, "median_distance_angstrom": 1.62}}}, "spectrum": {"note": "Near and below the gap it includes the defect states that so fast a quench leaves.", "photon_energy_ev": [6.1, 6.6, 7.1, 7.6, 8.1, 8.6, 9.1, 9.6, 10.1], "epsilon_2": [0.0, 0.006, 0.028, 0.064, 0.139, 0.263, 0.437, 0.655, 0.956]}, "notes_on_the_results": {"remarks": ["HSE06's highest filled and lowest empty levels at Γ, which may be a defect's, lie 6.59, 6.24, 6.24, 6.06 eV apart in the cells. It puts the six levels on each side of the gap 1.14 eV further apart, on average, than r²SCAN does.", "Tauc's line is fitted to the cells' mean r²SCAN spectrum of independent electrons, raised by that much, where α is 30,000 to 200,000 cm⁻¹. α first reaches 10,000 cm⁻¹ at 7.35 eV and 100,000 cm⁻¹ at 8.95 eV.", "The cells' own indices are 1.502, 1.473, 1.492, 1.453, and those cells' mean density is 2.295 g/cm³."]}, "run_times": ["melt and quench on the learned potential PET-MAD-S 1.6 (with VASP's single points, to correct its pressure), 6 runs (100 to 103 atoms): 6,150 to 9,181 s each on 4 vCPUs (AMD EPYC).", "r²SCAN+rVV10 relaxation in VASP, 6 runs (100 to 103 atoms): 294 to 727 s each on 16 vCPUs (AMD EPYC).", "r²SCAN response to a field in VASP, 4 runs (100 to 103 atoms): 739 to 1,737 s each on 16 vCPUs (AMD EPYC, Intel Xeon).", "r²SCAN response to a field in VASP (again, by damped steps, as the Born charges had missed their sum rule), 3 runs (100 to 103 atoms): 996 to 2,365 s each on 16 vCPUs (AMD EPYC, Intel Xeon).", "r²SCAN+rVV10 force constants in VASP, 4 runs (100 to 103 atoms): 376 to 969 s each on 16 vCPUs (AMD EPYC, Intel Xeon).", "r²SCAN+rVV10 elastic constants in VASP, 6 runs (100 to 103 atoms): 564 to 1,562 s each on 16 vCPUs (AMD EPYC, Intel Xeon).", "HSE06 levels in VASP, 4 runs (100 to 103 atoms): 152 to 182 s each on 16 vCPUs (AMD EPYC).", "r²SCAN optical spectrum in VASP, 4 runs (100 to 103 atoms): 408 to 757 s each on 16 vCPUs (AMD EPYC, Intel Xeon)."]}